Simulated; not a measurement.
{"formula": "CsPb2Br5", "space_group": "I4/mcm", "property": "the band gap in LAK, TASK, mTASK or HLE17, semilocal stand-ins for a hybrid", "method": {"name": "a meta-GGA made for gaps, starting from the crystal as relaxed in r²SCAN+rVV10", "program": "VASP 6.6.1", "settings": {"functional": "HLE17"}, "run_in": "HLE17", "in_general": "Each meta-GGA is self-consistent on the ground state's structure and magnetic order, without spin–orbit coupling. Against measured gaps, our mean signed errors for s–p semiconductors and for insulators over 4.5 eV were: TASK +0.1 and −0.5 eV, mTASK +0.4 and +0.5, LAK −0.2 and −2.4, HLE17 −0.3 and −1.7, and r²SCAN −0.6 and −2.5. All were low for oxides with empty d shells, and TASK averaged −0.7 in oxides and fluorides. VASP gives the levels, and our own scripts find the band edges. Any check in GPAW calls Libxc through a wrapper of our own for LAK and HLE17, and makes some of its PAW files afresh.", "caveats": ["HLE17's authors scaled its exchange and correlation empirically, partly to match semiconductors' measured band gaps, and this crystal may have been among those used."]}, "structure": {"cell": {"a": 8.452, "c": 14.983}, "sites": [["Cs", "4a", 0, 0, 0.25], ["Pb", "8h", 0.1653, 0.6653, 0], ["Br", "4c", 0, 0, 0], ["Br", "16l", 0.1527, 0.6527, 0.3691]], "relaxed_in": "r²SCAN+rVV10", "starting_structure": "a calculated one from the Materials Project"}, "values": {"band_gap_in_HLE17_in_eV": 3.74, "excess_of_the_least_direct_gap_over_the_band_gap_in_HLE17_in_eV": 0.18}, "notes_on_the_results": {"notes": ["Band gap in HLE17, by VASP, on the structure that r²SCAN+rVV10 gave: 3.74 eV, indirect, from a point near k = (0.5, 0, 0) to the zone-boundary point k = (0, 0, 1). The least direct gap is 3.92 eV, at a point near k = (0.07, 0.07, 1). Here k is in the reciprocal axes of the conventional cell.", "Band gap in r²SCAN+rVV10 itself, by our DFT code in the ground state: 3.40 eV, indirect, from a point near k = (0.53, 0, 0.02) to the zone-boundary point k = (0, 0, 1)."]}, "run_times": {"this_calculation": ["VASP, HLE17 ground state and band-edge search (16 atoms, 16 k-points): 20 min on 16 vCPUs (AMD EPYC)."]}}